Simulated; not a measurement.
{"formula": "K2PbSnSb2", "space_group": "P3m1", "property": "Bader charges", "method": {"name": "r²SCAN+rVV10, with Bader's analysis of the density", "program": "our DFT code", "known_error": "In our tests on over 100 crystals, our DFT code's and VASP's mean charges of an element differed by 0.01 e in the median, and by about 0.3 e at most, in perchlorates, where our DFT code's match a calculation with all the electrons."}, "notes": ["A Bader charge is not an oxidation state: in a salt it's usually smaller, and in an alloy it also counts how the atoms share the space.", "Our own script averages the atoms' charges, and gives any maximum of the density on a bond between two like atoms of a non-metal or metalloid to those atoms.", "The values leave out spin–orbit coupling.", "The remaining notes are on the crystal's structure and ground state.", "Without spin–orbit coupling, the gap in r²SCAN+rVV10 of a compound of Pb, Bi or Po can be far wider than the real one, as it is in PbTe and Bi₂Te₃."], "structure": {"cell": {"a": 5.586, "c": 7.232}, "sites": [["K", "1a", 0, 0, 0], ["K", "1a", 0, 0, 0.4946], ["Pb", "1b", "1/3", "2/3", 0.7117], ["Sn", "1c", "2/3", "1/3", 0.2102], ["Sb", "1b", "1/3", "2/3", 0.2707], ["Sb", "1c", "2/3", "1/3", 0.7869]], "relaxed_in": "r²SCAN+rVV10", "starting_structure": "a calculated one from the Open Quantum Materials Database"}, "values": {"mean_charges_e": {"K": 0.74, "Pb": 0.14, "Sn": 0.02, "Sb": -0.82}, "mean_basin_volumes_Å3": {"K": 20.8, "Pb": 34.5, "Sn": 34.4, "Sb": 42.5}}, "ground_state": {"method": "r²SCAN+rVV10", "program": "our DFT code", "energy_above_hull_meV_per_atom": 93, "magnetic_order": "none"}, "notes_on_the_results": {"notes": ["The remaining notes are on the crystal's structure and ground state.", "Spin–orbit coupling takes the ground state's density of states at the Fermi level from 0.00 to 0.13 per eV per atom."]}, "run_times": {"this_property": ["Our DFT code, r²SCAN+rVV10 single point with Bader charges (6 atoms, 240 k-points): 22 s on 4 vCPUs (Intel Xeon)."]}}